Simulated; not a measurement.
{"material": "amorphous Ge₂₈Se₇₂", "nominal_atomic_percent": {"Ge": 28.0, "Se": 72.0}, "how_its_cells_were_made": "A learned potential (a NEP) cooled 6 melts of about 100 atoms (starting temperature 1200 K) at 0.7 K/ps, under 0.3 GPa, and another, PET-MAD, annealed them. VASP, in r²SCAN+rVV10 without spin, then relaxed each glass's atoms and volume at 0 K. The melts were cooled under a load, which was chosen to bring six trial glasses near their measured densities. So fast a quench leaves more disorder than a real glass has, and the composition may really crystallise or unmix.", "cell": "Number 3 of 6. One cell's values scatter about the glass's.", "atoms_in_the_cell": {"Ge": 28, "Se": 72}, "structure": {"method": "A learned potential's quench, last relaxed in r²SCAN+rVV10 by our DFT code.", "cubic_cell_side_angstrom": 14.437, "positions_angstrom": {"Ge": [[9.69, 13.37, 5.12], [8.9, 2.91, 10.11], [6.01, 1.44, 11.21], [3.67, 10.48, 3.3], [4.02, 11.83, 11.26], [3.91, 13.73, 5.1], [10.71, 0.47, 10.63], [4.48, 7.14, 4.97], [14.09, 5.66, 10.62], [4.91, 13.4, 8.7], [0.11, 10.54, 3.04], [1.79, 4.4, 4.59], [14.26, 5.04, 13.55], [11.22, 12.39, 8.25], [5.41, 7.48, 7.84], [12.54, 12.69, 13.05], [4.94, 2.7, 14.43], [8.95, 2.14, 3.79], [11.23, 8.94, 8.75], [5.63, 8.7, 10.61], [2.51, 0.26, 12.95], [1.34, 5.01, 7.83], [2.87, 2.66, 6.01], [13.27, 4.74, 2.4], [8.26, 9.33, 1.02], [10.21, 6.51, 1.78], [7.38, 4.08, 1.23], [11.53, 10.24, 5.39]], "Se": [[10.5, 10.85, 9.93], [1.56, 13.73, 5.51], [7.16, 1.89, 0.21], [3.5, 4.03, 7.82], [4.31, 12.76, 2.95], [0.09, 6.73, 2.02], [11.59, 0.39, 5.12], [5.16, 6.46, 9.97], [6.94, 3.64, 11.23], [0.4, 3.69, 11.72], [3.58, 1.52, 1.55], [14.09, 3.38, 8.29], [12.4, 14.29, 9.08], [13.5, 0.46, 12.91], [10.11, 1.87, 1.71], [3.57, 5.56, 3.42], [7.81, 0.07, 4.21], [12.65, 3.82, 0.32], [1.64, 0.97, 7.15], [10.57, 7.19, 10.25], [0.97, 10.02, 0.86], [10.44, 2.36, 5.65], [2.73, 12.95, 9.58], [4.73, 1.54, 5.05], [13.81, 10.84, 12.24], [13.61, 8.82, 9.1], [11.3, 5.35, 3.57], [10.85, 2.66, 11.5], [8.64, 7.91, 2.89], [13.63, 12.68, 2.5], [12.55, 5.09, 8.92], [7.39, 11.47, 1.72], [1.78, 10.4, 4.72], [12.32, 11.58, 0.81], [7.5, 8.87, 12.06], [8.68, 12.93, 0.41], [3.29, 7.93, 6.85], [0.78, 14.43, 11.33], [14.24, 10.91, 9.91], [3.85, 2.25, 12.25], [11.72, 8.05, 0.77], [8.73, 0.7, 9.33], [1.61, 5.71, 0.55], [0.59, 6.03, 5.8], [13.37, 6.96, 12.45], [6.42, 6.28, 6.08], [10.11, 11.38, 3.88], [8.55, 6.31, 9.4], [10.44, 13.99, 1.64], [1.52, 1.25, 0.42], [6.48, 9.48, 8.53], [5.23, 12.4, 6.57], [9.1, 4.36, 8.22], [9.09, 12.53, 7.26], [5.49, 9.11, 3.98], [3.13, 9.25, 1.37], [1.58, 6.56, 9.57], [6.53, 8.29, 14.15], [5.42, 1.27, 8.88], [13.02, 8.98, 4.06], [10.33, 13.19, 12.25], [9.19, 5.2, 0.12], [5.31, 5.02, 0.36], [3.56, 12.64, 13.44], [12.87, 11.66, 6.72], [6.78, 14.33, 12.67], [10.16, 9.33, 13.97], [10.35, 8.55, 6.59], [7.57, 4.06, 3.66], [6.18, 12.19, 10.3], [0.26, 3.09, 3.34], [3.56, 9.52, 11.44]]}}, "density": {"method": "The volume that VASP's r²SCAN+rVV10 gave after the learned potential's quench.", "known_error": "It was about 4% under the measured density in 32 chalcogenide glasses and films.", "g_per_cm3": 4.26}, "thermal_conductivity": {"method": "Calculated by the harmonic theory of Allen and Feldman, in r²SCAN+rVV10 without spin, by our plane-wave PAW DFT code. That relaxed the cell's atoms again at its volume, to 0.003 eV/Å, and found its force constants by perturbation theory, at 300 eV and Γ. They were interpolated to 4×4×4 wavevectors, with the long-ranged forces of the Born charges. A mode's diffusivity sums its couplings to the others by the heat flux, and we gave that sum's delta function a Gaussian's standard deviation of 0.4 meV, which is four spacings of the lower half of the modes. The modes have Bose–Einstein statistics, and the structure is frozen at every temperature. Anharmonicity, the long free paths of sound waves, any electrons' heat and a film's interfaces are left out.", "known_error": "It usually reads low, and it failed its check on changes. For about 35 chalcogenide glasses and films at room temperature, it gave a median of about 0.75 of the measured value, and 0.6 to 1.15 for eight in ten. Most bulk selenides read about 0.7, as did Ge₂Sb₂Te₅, the best-measured film, while one laboratory's films and two Te-rich glasses mostly read high. It followed the changes among bulk Ge–Ga–Se glasses, but among like tellurides it did worse than assuming none. Other temperatures are unchecked, and many such glasses soften or crystallise below 600 K.", "at_300_k_w_per_m_k": 0.151, "along_x_y_and_z_at_300_k_w_per_m_k": [0.129, 0.156, 0.169], "by_temperature_w_per_m_k": {"100 K": 0.134, "150 K": 0.143, "200 K": 0.148, "250 K": 0.15, "300 K": 0.151, "400 K": 0.153, "500 K": 0.153, "600 K": 0.154}}, "dielectric_response": {"method": "Perturbation theory in r²SCAN+rVV10 by our DFT code, on one shifted k-point, with the ions' part from the harmonic modes at Γ. One soft mode can dominate that part in a cell.", "known_error": "These weren't checked against measurements, and defect levels in a quenched cell's gap can inflate them. In 99 chalcogenide cells the electronic constant was a median 6% above that of a method in VASP, and the static one 9%.", "electronic_dielectric_constant": 6.64, "static_dielectric_constant": 8.92, "mean_born_charges_e": {"Ge": 2.3, "Se": -0.89}}, "run_times": ["r²SCAN+rVV10 relaxation, perturbation theory with a field and Allen–Feldman sums in our DFT code (100 atoms): 964 s on 16 vCPUs (AMD EPYC)."]}